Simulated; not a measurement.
{"step": "MoOF* → MoF* + O*", "covered_by": "C*, 10 in the cell, or 8.9 a nm²", "face": "Mo(110)", "about": "Part of a network of reactions for the thermal atomic layer deposition of Mo on itself. The slab was cut from the crystal at rev-vdW-DF2's lattice (a = 3.149 Å), and is 6.7 Å thick, with its lowest 50% of atoms held. In rev-vdW-DF2's tests of this slab with Cl, CO and an adatom, a finer k-mesh than the energies' moved an energy of adsorption by up to 0.03 eV (1.5%), a wider cell (where the site was the same) by 0.02 eV (0.8%), and more held layers by 0.02 eV (0.9%), where the percentages are of those energies' mean size. ", "method": "Plane-wave PAW DFT in our DFT code. rev-vdW-DF2 made the structures and vibrations, from starts that learned potentials proposed, and r²SCAN+rVV10, optB88-vdW and RPBE are single points on those structures. optB88-vdW is close kin to rev-vdW-DF2, so their agreement shows little. RPBE has no dispersion, so it binds large fragments too weakly, to the slab and to each other. A star marks what is adsorbed. Energies are electronic, with no zero-point energy unless they say so. PET-MAD ran with D3 dispersion. The slab is Mo64, with its lowest 32 atoms held, in a cell of 1.12 nm² by 22.5 Å, with a dipole correction. Its k-mesh is 2×2 shifted for structures and 3×3 for energies, which are extrapolated from a Gaussian smearing of 0.2 eV. Each energy had a search for lower electronic states. rev-vdW-DF2's also tested for a magnet, and the other methods have spin only where it found one. In a bond or a structure the slab's atoms are marked (s) and the layer's (l), and z is from the slab's highest atom under the layer alone. Atoms count as bonded within 1.22 times the sum of their covalent radii plus 0.1 Å, and hollows of different stacking aren't told apart. Wavenumbers are with the slab held still, so by the reduced mass the stretch of a bond to one of its atoms is too low, by up to about half where that atom is much the lighter. The layer is held still too, so the stretch of a heavy atom's bond to one of its light atoms can be several times too low. The layer's copies are spectators, and whatever the equation names is added to them. Every structure has that same count, which stay whole on the slab but are arranged anew, and its energy is taken against the layer alone, as its own search arranged it, which needn't be the lowest way. What is added can squeeze the spectators into the rest of a small cell, which can cost more than on a wide face at this coverage. Only a metal atom that is added, bare or in a complex, may bond to spectators, and not if one of its ligands is their like. Any other bond to one counts as another species, and so as another step. Whether such a layer would form, or last at a process's temperature, isn't tested here. Each reactant and product is at its lowest found, in a cell of its own with the whole layer.", "the_layer_alone_in_rev-vdW-DF2": {"copies_by_their_bonds": {"C to 3 Mo": 3, "C to 5 Mo": 3, "C to 6 Mo": 2, "C to 4 Mo": 2}, "copies_under_a_slab_atom": 4, "it_rebuilds_the_face": "It moves atoms of the slab by up to about 1.5 Å."}, "search": "The learned potential PET-MAD began 18 scans and 40 guesses with the bonds half made, tried tops in 64 further arrangements of the spectators, and refined the lowest. DFT tried 3 of its lowest paths, and a lower one may exist. Moves between sites, of the spectators too, are taken to be faster than the step.", "known_errors": ["Against 15 barriers of small molecules on Ru, Rh, Ir and NiAl, derived from measurements (three are those of functionals that match molecular beams, one of them RPBE), the mean absolute error was 0.41 eV (46% of the mean size) in rev-vdW-DF2, 0.50 (55%) in r²SCAN+rVV10, 0.35 (39%) in optB88-vdW and 0.16 (18%) in RPBE. On average rev-vdW-DF2 put the 7 from the gas 0.56 eV (77%) too low, the 5 splittings on the surface 0.29 eV (31%) too low and the 3 recombinations 0.28 eV (22%) too high. In rev-vdW-DF2, 29 differences between them of over 0.2 eV (0.87 on average) were 58% off, and 86% had the right sign. So rev-vdW-DF2 missed our pass mark (0.2 eV and 25%, with differences under 50% off and 85% right in sign). RPBE met it. Trends between faces are barely tested. No measured case had a halogen, a precursor or a large ligand, or was on Mo or a silicide.", "In all 26 whole reactions that were checked against tabulated enthalpies (of metal halides, carbonyls and RuO₄), all four methods put the way from the gaseous precursor to the film too far uphill, by a mean 1.6 to 1.9 eV a molecule (47% to 57% of the mean size). Their spread doesn't show this error, and how it's shared among the steps is unknown.", "That check is of clean faces. Among spectators only two values were checked, water's binding among O on Ru and CO's barrier to burning among O on Rh (with 0.44 of a layer, against the measured 0.5), and the mean absolute error was 0.18 eV (20% of the mean size) in rev-vdW-DF2, 0.33 (37%) in r²SCAN+rVV10, 0.18 (21%) in optB88-vdW and 0.27 (30%) in RPBE. These are too few for a pass.", "A lower arrangement may exist. A fragment that is no step's reactant has seldom had such a start.", "Of 161 random states and tops on covered faces, a search twice as long from another seed found one lower by over 0.1 eV for 29 (18%), by 1.12 eV at most, and only a higher one for 25. It found one for 1 of the 2 that had none.", "In 14 random cases with no spin in the narrower cells, VASP's r²SCAN+rVV10 gave the saddles' heights over their two ends within 0.008 eV of this program's on average (1.0% of their mean size), and 0.04 eV at worst."], "outcome": "The top is a saddle that was converged on DFT's forces, with a negative curvature along its mode. DFT relaxations from its two sides gave the structures before and after it. Those could stop at 0.05 eV/Å, so either may be a shelf and no true minimum.", "top_above_the_reactants_eV": {"covered": {"rev-vdW-DF2": 0.22, "r²SCAN+rVV10": 0.29, "optB88-vdW": 0.13, "RPBE": -0.02, "range": "0.31 eV, 188% of their mean size (0.16 eV without RPBE)"}, "clean": {"rev-vdW-DF2": 0.67, "r²SCAN+rVV10": 0.67, "optB88-vdW": 0.65, "RPBE": 0.56}}, "top_above_the_products_eV": {"covered": {"rev-vdW-DF2": 1.11, "r²SCAN+rVV10": 1.3, "optB88-vdW": 0.96, "RPBE": 1.11, "range": "0.34 eV, 30% of their mean size (0.34 eV without RPBE)"}, "clean": {"rev-vdW-DF2": 0.77, "r²SCAN+rVV10": 0.81, "optB88-vdW": 0.75, "RPBE": 0.77}}, "reaction_energy_eV": {"covered": {"rev-vdW-DF2": -0.89, "r²SCAN+rVV10": -1.01, "optB88-vdW": -0.82, "RPBE": -1.13, "range": "0.31 eV, 32% of their mean size (0.19 eV without RPBE)", "signs": "agree"}, "clean": {"rev-vdW-DF2": -0.1, "r²SCAN+rVV10": -0.15, "optB88-vdW": -0.11, "RPBE": -0.21}}, "rise_of_the_top_from_the_clean_face_eV": {"rev-vdW-DF2": -1.39, "r²SCAN+rVV10": -1.29, "optB88-vdW": -1.29, "RPBE": -1.12, "range": "0.27 eV, 21% of their mean size (0.10 eV without RPBE)", "signs": "agree"}, "rates": {"about": "By transition-state theory, at kT/h over the highest in free energy of the top and the two sides, with no tunnelling, diffusion or count of equivalent paths. Where two fragments meet, a constant is per site, and is to be multiplied by both coverages. The adsorbate's atoms vibrate harmonically on a rigid slab, with imaginary modes and those under 50 cm⁻¹ raised to that, which understates the entropy of what is loosely bound. They leave out the layer's own vibrations and the entropy of its arrangements.", "°C": [200, 300, 400], "forward": {"rev-vdW-DF2_zero_point_change_to_the_top_eV": -0.01, "rev-vdW-DF2_prefactor_over_the_top_at_300_°C_per_s": "5.0e+12", "log10_rate_constant_per_s": {"rev-vdW-DF2": [10.5, 10.9, 11.2], "r²SCAN+rVV10": [9.7, 10.2, 10.6], "optB88-vdW": [11.3, 11.6, 11.8], "RPBE": [13.0, 13.0, 12.9], "range": [3.3, 2.8, 2.3], "range_without_RPBE": [1.6, 1.4, 1.2]}}, "backward": {"rev-vdW-DF2_zero_point_change_to_the_top_eV": -0.02, "rev-vdW-DF2_prefactor_over_the_top_at_300_°C_per_s": "2.0e+12", "log10_rate_constant_per_s": {"rev-vdW-DF2": [0.7, 2.8, 4.2], "r²SCAN+rVV10": [-1.3, 1.1, 2.7], "optB88-vdW": [2.3, 4.1, 5.3], "RPBE": [0.7, 2.7, 4.2], "range": [3.6, 3.0, 2.6], "range_without_RPBE": [3.6, 3.0, 2.6]}}}, "in_rev-vdW-DF2": {"apart": {"MoOF*": "Mo to 4 Mo; F to 2 Mo; O to 3 Mo; Mo to a spectator's C (×2)", "MoF*": "Mo to 5 Mo; Mo to a spectator's C (×2)", "O*": "O to 3 Mo"}, "along_the_path": {"before": {"eV_against_the_top_on_the_structures_mesh": -0.12, "parting_Mo1–O3_Å": 2.44, "bonded": "Mo to 5 Mo; F to 1 Mo; O to 2 Mo; Mo to a spectator's C (×2)"}, "top": {"eV_against_the_top_on_the_structures_mesh": 0.0, "parting_Mo1–O3_Å": 3.21, "bonded": "Mo to 5 Mo; F to 1 Mo; O to 2 Mo; Mo to a spectator's C (×2)"}, "after": {"eV_against_the_top_on_the_structures_mesh": -0.44, "parting_Mo1–O3_Å": 3.83, "bonded": "Mo to 5 Mo; F to 1 Mo; O to 3 Mo; Mo to a spectator's C (×2)"}}, "at_the_top": {"bonds_to_the_slab_Å": {"Mo1–Mo(s)": [2.55, 2.67, 2.99, 3.03, 3.42], "F2–Mo(s)": [2.08], "O3–Mo(s)": [1.92, 2.0]}, "own_bonds_Å": {"Mo1–F2": 2.2}, "bader_charge_e": -0.71, "bader_charges_e": {"Mo1": 1.04, "F2": -0.72, "O3": -1.03}, "work_function_eV": {"the_layer_alone": 5.08, "with_it": 4.94}, "wavenumbers_cm-1": "110i 135 167 183 234 273 370 409 552", "to_the_nearest_spectators_Å": ["Mo1–C(l) 1.96", "Mo1–C(l) 2.06", "O3–C(l) 3.31"], "structure_Å": "Mo1 0.00 0.00 0.82; F2 0.26 -2.01 1.68; O3 -3.16 0.57 0.79; Mo(s) 0.61 1.51 -1.29; Mo(s) 1.66 -1.28 -1.31; Mo(s) -2.15 1.62 -0.58; Mo(s) 0.59 -3.28 0.08; Mo(s) -0.98 -0.92 -1.34; Mo(s) -3.68 -0.90 -0.34; C(l) 1.80 0.30 0.10; C(l) -0.41 2.00 0.57; C(l) -5.25 -1.92 0.14"}}, "doubts": ["Some of these results are doubtful; see the notes after them."], "notes_on_the_results": {"doubts": ["MoOF*, with the layer, moves an atom of the slab by about 1.24 Å, so it doesn't simply lie on the face as that was cut.", "In rev-vdW-DF2 1 of 5 starts of MoOF* didn't stay as they were. The lowest of those became MoO* + F*, 0.04 eV below the given state, which may be short-lived.", "MoF*, with the layer, moves an atom of the slab by about 1.7 Å, so it doesn't simply lie on the face as that was cut.", "O*, with the layer, moves an atom of the slab by about 1.5 Å, so it doesn't simply lie on the face as that was cut.", "The top, with the layer, moves an atom of the slab by about 1.65 Å, so it doesn't simply lie on the face as that was cut."]}, "run_times": ["a search for a fragment's layers with the learned potential PET-MAD (82 atoms): 2,179 s on 16 vCPUs (AMD EPYC).", "anneals by molecular dynamics, and relaxations with a learned potential, and not DFT (74 atoms): 106 s on one shared H100.", "relaxations with a learned potential, and not DFT (74 atoms): 1 s on one shared H100.", "rev-vdW-DF2 relaxation of a slab in our DFT code, 5 runs (74 atoms): 49 to 118 s each on 16 vCPUs (AMD EPYC).", "rev-vdW-DF2 single point on a slab in our DFT code, with a search for lower electronic states, 3 runs (74 to 77 atoms): 37 to 1,190 s each on 16 vCPUs (AMD EPYC, Intel Xeon).", "a search for a fragment's poses with the learned potential PET-MAD (67 atoms): 117 s on 16 vCPUs (AMD EPYC).", "a search for a step's saddles with the learned potential PET-MAD, 2 runs (67 to 77 atoms): 489 to 1,660 s each on 16 vCPUs (AMD EPYC, Intel Xeon).", "a search for a fragment's poses among spectators with the learned potential PET-MAD (77 atoms): 324 s on 16 vCPUs (AMD EPYC).", "rev-vdW-DF2 search for a saddle and its ends in our DFT code, with the learned potential PET-MAD choosing the steps (77 atoms): 2,455 s on 16 vCPUs (Intel Xeon).", "r²SCAN+rVV10 single point on a slab in our DFT code, with a search for lower electronic states, 2 runs (74 to 77 atoms): 177 to 563 s each on 16 vCPUs (AMD EPYC, Intel Xeon).", "optB88-vdW single point on a slab in our DFT code, with a search for lower electronic states, 2 runs (74 to 77 atoms): 43 to 117 s each on 16 vCPUs (AMD EPYC, Intel Xeon).", "RPBE single point on a slab in our DFT code, with a search for lower electronic states, 2 runs (74 to 77 atoms): 40 to 43 s each on 16 vCPUs (AMD EPYC).", "rev-vdW-DF2 force constants of an adsorbate by finite differences in our DFT code (77 atoms): 594 s on 16 vCPUs (Intel Xeon)."]}